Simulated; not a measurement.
{"formula": "LiHgI", "space_group": "Cmcm", "property": "orbital make-up of the electronic states", "method": {"name": "r²SCAN+rVV10, with Löwdin's projections of the states", "program": "our DFT code", "known_error": "In our tests on 61 crystals, our DFT code and VASP agreed within 0.05 eV on a centre and 1 point on a share nine times in ten, but another choice of orbitals often changes a share by 10 to 60% of itself, and typically moves a centre by 0.1 eV, or by 0.3 for an early metal's d and 0.7 for a metal's p."}, "notes": ["Our DFT code projects the states on free atoms' orbitals, made orthogonal by Löwdin's method, and our own script averages over energy, so counts and shares are approximate.", "A shell's centre is the mean energy of the middle 80% of its filled states, over all its element's atoms, and its marks are the means around their 10% and 90% points. Its count includes its share of the bonds, so a formally empty shell has one too.", "Energies are from the valence-band top, and states are counted down to −17 eV. A shell may have gaps between its marks, so its centre is a mean and needn't be a level. Weight in a distant band can pull a mark far out, and the centre too.", "The shares of the highest filled and the lowest empty state are means over any states that are degenerate with them. Those within 0.3 eV can differ, since a flatter band nearby can outweigh that state.", "These states are calculated without spin–orbit coupling, which would split Hg 5d and I 5p.", "The remaining notes are on the crystal's structure and ground state.", "The gap in r²SCAN+rVV10 is typically 20 to 30% too narrow, by our tests."], "caution": "Some of these results are doubtful; see the notes after them.", "structure": {"cell": {"a": 4.238, "b": 17.231, "c": 5.69}, "sites": [["Li", "4c", 0, 0.2155, 0.25], ["Hg", "4c", 0, 0.0363, 0.25], ["I", "4c", 0, 0.8174, 0.25]], "relaxed_in": "r²SCAN+rVV10", "starting_structure": "a calculated one from the Alexandria database"}, "values": {"filled_shells": {"Hg 5d": {"electrons_per_atom": 10.0, "centre_eV": -5.65, "lower_mark_eV": -6.1, "upper_mark_eV": -5.3}, "I 5p": {"electrons_per_atom": 5.7, "centre_eV": -2.34, "lower_mark_eV": -3.5, "upper_mark_eV": -1.3}}, "shares_within_0.3_eV_of_the_valence_band_top_percent": {"I 5p": 7, "Hg 5d": 2, "the rest": 91}, "shares_within_0.3_eV_of_the_conduction_band_bottom_percent": {"the rest": 100}, "shares_of_the_highest_filled_state_percent": {"I 5p": 6, "Hg 5d": 2, "the rest": 92}, "shares_of_the_lowest_empty_state_percent": {"the rest": 100}}, "ground_state": {"method": "r²SCAN+rVV10", "program": "our DFT code", "energy_above_hull_meV_per_atom": 178, "magnetic_order": "none"}, "notes_on_the_results": {"notes": ["The rest of the states lies in shells that aren't named, such as most elements' outer s, or in no orbital, as between the atoms. At the valence-band top and conduction-band bottom it is so large that the named shells are a poor description. Most metals' empty p shells aren't projected on, so their neighbours' counts and shares take in part of that weight.", "The remaining notes are on the crystal's structure and ground state.", "The crystal's relaxation moved far from the starting structure.", "The crystal's strongest bonds, judged by their lengths, formed layers before its relaxation, and now form a three-dimensional network."]}, "run_times": {"this_property": ["Our DFT code, r²SCAN+rVV10 single point with density of states (6 atoms, 180 k-points, 1,960-point k-mesh for the density of states): 24 s on 16 vCPUs (Intel Xeon)."]}}